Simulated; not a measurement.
{"title": "HF breaking the Si–O back bond of (*O)₂SiCl₂, on α-cristobalite SiO₂(101) with 4.9 single silanols per nm² (after 1 HCl)", "sort": "cleavage of a back bond", "process": "chemical etching, by neutral molecules or atoms in a vacuum, with no ions, light or solvent", "equation": "(*O)₂SiCl₂ + HF(g) → (*O)SiCl₂F + *OH", "notation": "A star marks an atom that is bound to the rest of the solid, a dot a dangling bond, and (g) one molecule or atom in the gas.", "surface": "α-cristobalite SiO₂(101) with 4.9 single silanols per nm². On the reacting Si atom, Cl took the place of OH. The surface had already been through (*O)₃SiCl + HCl(g) → (*O)₂SiCl₂ + *OH. Each earlier step gave the lowest such product that a search found, whatever its barrier.", "molecules": ["HF, hydrogen fluoride"], "series": [{"series": "A molecule breaks one of a surface atom's bonds (the proton's relay: none; the surface: α-cristobalite SiO₂(101) with 4.9 single silanols per nm²; the site: 1; the bond: to *O (a back bond); the atom's end groups: Cl₂; the atom's bonds to the solid: 2; the earlier steps: 1 × HCl)", "what_changes": "the etchant", "here": "HF"}, {"series": "A molecule breaks one of a surface atom's bonds (the etchant: HF; the proton's relay: none; the atom's end groups: Cl₂; the atom's bonds to the solid: 2; the earlier steps: 1 × HCl; the kind of bond: one to the solid)", "what_changes": "the surface and its site", "here": "α-cristobalite SiO₂(101) with 4.9 single silanols per nm²; site 1; (*O)₂SiCl₂; bond to *O (a back bond)"}, {"series": "A molecule breaks one of a surface atom's bonds (the etchant: HF; the proton's relay: none; the surface: α-cristobalite SiO₂(101) with 4.9 single silanols per nm²; the site: 1; the atom's end groups at first: Cl; the kind of bond: one to the solid; the earlier steps' gas: HCl)", "what_changes": "the number of earlier steps on that atom", "here": "1, (*O)₂SiCl₂, bond to *O (a back bond)"}], "method": {"slab": "The slab was cut from the bulk crystal, with two sheets of tetrahedra. Its lowest layers are held at the bulk's places, and their cut bonds are capped with H. Its top was annealed with the learned potential PET-MAD-S 1.6, and r²SCAN+rVV10 then chose among several forms. For this record DFT relaxed all but the 40 held atoms of the slab's 113 (Si₃₂H₁₆O₆₃Cl₂), in a periodic cell of 12.86 by 12.86 Å at 99° (1.63 nm²) that is 22.5 Å high. The cell's sides and the held atoms' places were set beforehand, with our DFT code, another plane-wave PAW code.", "dft": "Plane-wave PAW DFT in VASP 6.6.1, with a cutoff of 500 eV, the Γ point alone, Gaussian smearing of 0.01 eV and a dipole correction. Each gas is one molecule in a box, at the same cutoff. The PAW datasets are VASP's Cl_h, F_GW_new, H_GW, O_GW_new and Si, whose projectors are applied in real space on slabs. Structures were converged on r²SCAN+rVV10's own forces, to 0.03 eV/Å unless a doubt says otherwise, by our optimiser, in which a learned potential only chooses the next point. Each energy is then a single point from a fresh start, with its total moment held at a whole number. Where a closed shell on a slab had orbitals that polarise easily, or a narrow gap, a start with opposed moments was tried too, and a triplet if that won, if the gap was narrow or, in r²SCAN+rVV10, if one atom had filled and empty levels close together. A molecule with a small gap was tried at other total moments. Other methods began from r²SCAN+rVV10's moments, and on a slab kept an open shell's total. The lowest state is given, and that search can miss a lower one. The values in HSE06-D3(BJ), rev-vdW-DF2 and RPBE are such single points on r²SCAN+rVV10's structures, and not those methods' own minima or saddles. RPBE has no dispersion term, so can put a state that dispersion binds, as it does a large adsorbed molecule, far too high. Short launches in RPBE start each run, seed its spins, and print the charges of r²SCAN+rVV10's orbitals, which they then hold still. Their energies and forces, of which VASP can warn, aren't used. HSE06's exact exchange is on VASP's coarser grid (PRECFOCK = Fast), which by an estimate puts about 1% of such cases off by 0.02 to 0.05 eV, or over 10% of a small value.", "search": "Paths were searched with the potential PET-MAD (PET-MAD-S 1.6, learned from r²SCAN without spin), with D3(BJ) added. From 2 choices of reacting atoms it relaxed 179 poses with the bonds half made, tried to climb from 26 of them to saddles, and drove the bonds from 16 other starts, and found 36 paths, repeats included. 2 of the lowest paths were then tried in DFT. The record gives one that runs downhill from the gas if there is one, and otherwise the lowest, preferring those without side reactions. Each saddle has a negative curvature in DFT, and was followed down on both sides. A lower path, or another reaction altogether, may exist. Any barrier between the gas and the path's start wasn't searched for in DFT. Beside those counts, a second search from 40 new starts, with another learned potential, offered DFT no further path. The lowest product was also sought by a second search, from new starts. Adsorbed forms were then sought again, by 268 relaxations on PET-MAD, this time also keeping those in which a proton passes to a base. DFT relaxed 1 of the new forms, which gave the adsorbed complex. That further search for adsorbed forms also began on O atoms within 5.8 Å of the reacting atom, as it did in only a few like steps.", "clusters": "A value “on a cluster” is the slab's in HSE06-D3(BJ), plus the named method's less HSE06-D3(BJ)'s on H5Cl2FO2Si2, which is cut from each structure around the reacting atoms, with H on its 4 cut bonds. A gas is its own cluster. Those runs are PySCF's, all-electron and scalar-relativistic (X2C), with density fitting and no counterpoise correction. The functionals are in x2c-TZVPPall with added diffuse functions, and the VV10 and rVV10 terms are evaluated on densities that were converged without them. CCSD(T) is on restricted Hartree–Fock orbitals in x2c-TZVPPall, with a frozen core, and without the empty natural orbitals that MP2 and HSE06 hardly fill. MP2 adds those orbitals and the step to x2c-QZVPPall with diffuse functions, without extrapolating. Whatever the cluster leaves out, such as most of a molecule's binding by dispersion, stays the hybrid's. As a test of the cut, the change from r²SCAN+rVV10 to HSE06-D3(BJ) in the barrier differs by 0.05 eV between cluster and slab, or 3% of that value. In six steps of deposition, ωB97M-V's values on a cluster lay a mean 0.07 eV (6%) from its values on the whole slab in our DFT code, mostly binding more, and 0.19 eV (25%) for one adsorption.", "zero_point_terms": "They are harmonic, from the vibrations of 8 atoms at and around the reacting bonds, with all the others held. DFT's are from central differences of 0.03 Å, which soften the turning of an X–H, so that a free H₂'s or HF's reads up to about 200i cm⁻¹. "}, "known_errors": ["Where 17 saddles from the same search were set against experiments, mostly for small molecules on silicon and metals, r²SCAN+rVV10's energy from the gas was off by 0.38 eV on average (70% of their mean size), and too low in 16. Against seven measured activation energies of eliminations from silanes, halodisilanes and germanes in the gas, r²SCAN+rVV10 with zero-point terms was off by 0.18 eV on average (8%), and missed our mark on the changes between like reactions (0.28 eV off, or about 100% of their mean size). On those molecules ωB97M-V (7%) and CCSD(T) (5%) met our marks. The highest step of one atom's removal didn't predict the measured activation energies of eight whole etches of Si and SiO₂, and missed our mark. Three of those, all by halogens or their atoms, had a stage for which no path to a stable product was found, and the other five were off by 0.8 eV on average (about 80%). These checks, and any counts of repeated searches, are from calculations in our DFT code, another code. The quickest 26 of 28 steps that were searched afresh in both codes had the same sort of outcome, though in one a search found only a part of the path. Their r²SCAN+rVV10 barriers and other energies differed by a mean 0.018 eV (under 2%), and by at most 0.05 eV but for two reaction energies (0.13 and 0.28 eV), whose searches probably found different products. The other 2 weren't compared.", "In a random 44 steps with a whole barrier, a harder search from another seed moved that by a mean 0.04 eV (3%), and lowered no highest saddle by over 0.05 eV, but in two it found only a barrier 0.3 or 0.5 eV (5 or 48%) higher. Of eight with a partial or stray path, it lowered one by 1.05 eV (75% of those barriers' mean). Of 11 with no barrier, it gave a saddle in one. ", "Energies are electronic ones, extrapolated to no smearing, with no zero-point, thermal or entropy terms and no spin–orbit coupling. They hold for this slab and coverage, and the slab's size wasn't varied for this case.", "A lower adsorbed form may still lie nearby. ", "A surface that earlier steps prepared may not be in its lowest form. "], "doubts": ["Some of these results are doubtful; see the notes after them."], "reacting_bonds": {"mechanism_searched": "The reacting Si atom gains F, and the O atom from which it parts gains H.", "site_and_mechanism": "directly", "bonds_to_form": ["Si81–F114", "O85–H115"], "bonds_to_break": ["F114–H115", "Si81–O85"]}, "outcome": "One saddle was found on the path.", "values": [{"quantity": "barrier", "definition": "The energy of the saddle less that of the adsorbed complex. The path itself starts 0.42 eV above the latter, and no barrier between those two was calculated.", "eV": {"r²SCAN+rVV10": 1.71, "CCSD(T) on a cluster": 1.9, "HSE06-D3(BJ)": 1.77, "rev-vdW-DF2": 1.62, "RPBE": 1.75, "ωB97M-V on a cluster": 1.78}, "agreement": "The slab's 3 methods with dispersion span 0.15 eV, or 9% of r²SCAN+rVV10's value.", "zero_point_term_to_add_eV": {"r²SCAN+rVV10": -0.07}}, {"quantity": "saddle's energy from the gas", "definition": "The energy of the saddle less that of the reactants apart. It's negative where the saddle lies below the gas's level.", "eV": {"r²SCAN+rVV10": 1.0, "CCSD(T) on a cluster": 1.27, "HSE06-D3(BJ)": 1.13, "rev-vdW-DF2": 0.98, "RPBE": 1.38, "ωB97M-V on a cluster": 1.13}, "agreement": "The slab's 3 methods with dispersion agree on the sign, and span 0.15 eV, or 15% of r²SCAN+rVV10's value. RPBE, without dispersion, has the same sign as r²SCAN+rVV10.", "zero_point_term_to_add_eV": {"r²SCAN+rVV10": 0.01}}, {"quantity": "reverse barrier", "definition": "The energy of the saddle less that of the path's end.", "eV": {"r²SCAN+rVV10": 1.05, "CCSD(T) on a cluster": 1.19, "HSE06-D3(BJ)": 1.06, "rev-vdW-DF2": 0.96, "RPBE": 1.1, "ωB97M-V on a cluster": 1.13}, "agreement": "The slab's 3 methods with dispersion span 0.10 eV, or 10% of r²SCAN+rVV10's value.", "zero_point_term_to_add_eV": {"r²SCAN+rVV10": -0.09}}, {"quantity": "adsorption energy", "definition": "The energy of the adsorbed complex less that of the reactants apart. It's negative where the gas binds, before it reacts. Only places near the reacting sites were searched.", "eV": {"r²SCAN+rVV10": -0.7, "CCSD(T) on a cluster": -0.63, "HSE06-D3(BJ)": -0.64, "rev-vdW-DF2": -0.65, "RPBE": -0.37, "ωB97M-V on a cluster": -0.65}, "agreement": "The slab's 3 methods with dispersion agree on the sign, and span 0.06 eV, or 9% of r²SCAN+rVV10's value. RPBE, without dispersion, has the same sign as r²SCAN+rVV10.", "zero_point_term_to_add_eV": {"r²SCAN+rVV10": 0.08}}, {"quantity": "reaction energy", "definition": "The energy of the path's end less that of the reactants apart. It's negative where the step releases energy. The product is the minimum in which this path ends, and may not be the lowest.", "eV": {"r²SCAN+rVV10": -0.05, "CCSD(T) on a cluster": 0.08, "HSE06-D3(BJ)": 0.07, "rev-vdW-DF2": 0.02, "RPBE": 0.28, "ωB97M-V on a cluster": 0.01}, "agreement": "The slab's 3 methods with dispersion disagree on the sign, and span 0.12 eV. RPBE, without dispersion, has the opposite sign to r²SCAN+rVV10. CCSD(T) on a cluster has the opposite sign to r²SCAN+rVV10.", "zero_point_term_to_add_eV": {"r²SCAN+rVV10": 0.11}}, {"quantity": "reaction energy to the lowest product found", "definition": "The same equation's energy, to the lowest product of a separate search over sites and conformers, which a learned potential proposed and DFT relaxed. No path to that product was calculated. This case's series take this value. Its route or site: directly. In it O78 is bonded to H115 and Si54; Si81 is bonded to F114, O85, Cl111 and Cl112; F114 is bonded to Si81; H115 is bonded to O78.", "eV": {"r²SCAN+rVV10": -0.55, "HSE06-D3(BJ)": -0.43, "rev-vdW-DF2": -0.48, "RPBE": -0.45}, "agreement": "The slab's 3 methods with dispersion agree on the sign, and span 0.12 eV, or 22% of r²SCAN+rVV10's value. RPBE, without dispersion, has the same sign as r²SCAN+rVV10."}], "rate_constants": {"about": "log₁₀ of rates in s⁻¹ over one saddle at one site, by harmonic transition-state theory. Each takes its method's energies, and r²SCAN+rVV10's quantum vibrations of the atoms that the zero-point terms cover, with those under 50 cm⁻¹ raised to that. The spread is that of the methods with dispersion. It isn't the whole error, since tunnelling, other paths, anharmonic motion and the other atoms' entropy are left out. None is given where a barrier is too low for the theory, or from a molecule that the method binds by under 3kT. They haven't been checked against measurements, and aren't rates of growth or etching.", "tables": [{"of": "From the gas over the saddle. It's for a free site and an ideal gas at 1 Torr, and holds while adsorbed molecules mostly desorb again. None is given where they would mostly fill the site.", "rates": [{"celsius": 25, "log10_per_second": {"r²SCAN+rVV10": null, "CCSD(T) on a cluster": -18.9, "HSE06-D3(BJ)": -16.5, "rev-vdW-DF2": -14.0, "RPBE": -20.8, "ωB97M-V on a cluster": -16.7}}, {"celsius": 250, "log10_per_second": {"r²SCAN+rVV10": -7.3, "CCSD(T) on a cluster": -9.9, "HSE06-D3(BJ)": -8.5, "rev-vdW-DF2": -7.1, "RPBE": -11.0, "ωB97M-V on a cluster": -8.6}, "spread_in_decades": 2.8}, {"celsius": 600, "log10_per_second": {"r²SCAN+rVV10": -3.4, "CCSD(T) on a cluster": -5.0, "HSE06-D3(BJ)": -4.2, "rev-vdW-DF2": -3.3, "RPBE": -5.6, "ωB97M-V on a cluster": -4.2}, "spread_in_decades": 1.7}]}, {"of": "From the adsorbed complex over the saddle. The molecule can desorb instead, so this doesn't rank gases by how readily they react.", "rates": [{"celsius": 25, "log10_per_second": {"r²SCAN+rVV10": -15.2, "CCSD(T) on a cluster": -18.6, "HSE06-D3(BJ)": -16.3, "rev-vdW-DF2": -13.8, "RPBE": -15.9, "ωB97M-V on a cluster": -16.5}, "spread_in_decades": 4.8}, {"celsius": 250, "log10_per_second": {"r²SCAN+rVV10": -3.3, "CCSD(T) on a cluster": -5.2, "HSE06-D3(BJ)": -3.9, "rev-vdW-DF2": -2.5, "RPBE": -3.7, "ωB97M-V on a cluster": -4.0}, "spread_in_decades": 2.7}, {"celsius": 600, "log10_per_second": {"r²SCAN+rVV10": 3.0, "CCSD(T) on a cluster": 1.9, "HSE06-D3(BJ)": 2.7, "rev-vdW-DF2": 3.5, "RPBE": 2.8, "ωB97M-V on a cluster": 2.6}, "spread_in_decades": 1.6}]}, {"of": "Backwards from the path's end over the saddle.", "rates": [{"celsius": 25, "log10_per_second": {"r²SCAN+rVV10": -3.7, "CCSD(T) on a cluster": -6.0, "HSE06-D3(BJ)": -3.7, "rev-vdW-DF2": -2.0, "RPBE": -4.5, "ωB97M-V on a cluster": -4.9}, "spread_in_decades": 4.0}, {"celsius": 250, "log10_per_second": {"r²SCAN+rVV10": 3.3, "CCSD(T) on a cluster": 2.0, "HSE06-D3(BJ)": 3.3, "rev-vdW-DF2": 4.3, "RPBE": 2.9, "ωB97M-V on a cluster": 2.7}, "spread_in_decades": 2.3}, {"celsius": 600, "log10_per_second": {"r²SCAN+rVV10": 7.0, "CCSD(T) on a cluster": 6.2, "HSE06-D3(BJ)": 7.0, "rev-vdW-DF2": 7.6, "RPBE": 6.8, "ωB97M-V on a cluster": 6.6}, "spread_in_decades": 1.4}]}]}, "states": {"about": "All of these are r²SCAN+rVV10's, unless a key names another method. An atom's number is its place in the cell, and a bonded neighbour is any atom within about 1.3 times the sum of the covalent radii, which at a saddle can be a mere contact. Energies count from the surface before the step, with any arriving gas far away. An imaginary wavenumber is from DFT's curvature along a direction that the optimiser's model gave, so its size is roughly a lower limit. Stiff vibrations are the harmonic ones above 1300 cm⁻¹, of the atoms around the reacting bonds alone. A slab's gap and edges are those of the whole thin slab at its k-points, surface states and underside included, so they aren't the material's own. Where a molecule has no bound empty level, its LUMO is a state of its box. The dipole is the whole cell's, and is positive where its positive end is on top. Bader's charges are from VASP's smooth valence density, in basins that critic2 found, and in tests lay up to 0.23 e from those of our DFT code (about 6% of Si's, and 10% of H's). ", "in_order": [{"state": "the surface before the step", "is": "a minimum", "lengths_Å": {"Si81–O85": 1.6}, "bonded_neighbours_Å": {"Si81": "O78 1.60, O85 1.60, Cl112 2.04, Cl111 2.04", "O85": "Si81 1.60, Si61 1.62"}, "bader_charges_e": {"Si81": 3.11, "O85": -1.62}, "gap_eV": {"r²SCAN+rVV10": 6.59, "HSE06-D3(BJ)": 7.56}, "band_edges_from_the_vacuum_eV": {"r²SCAN+rVV10": {"highest_filled": -8.18, "lowest_empty": -1.59}, "HSE06-D3(BJ)": {"highest_filled": -8.98, "lowest_empty": -1.42}}, "dipole_e_Å": -0.18, "angles_deg": {"Si81–O85–Si61": 158}}, {"state": "the arriving gas", "is": "a molecule of HF", "lengths_Å": {"F114–H115": 0.92}, "stiff_vibrations_per_cm": [4055], "bonded_neighbours_Å": {"F114": "H115 0.92", "H115": "F114 0.92"}, "bader_charges_e": {"F114": -0.77, "H115": 0.77}, "homo_lumo_gap_eV": {"r²SCAN+rVV10": 9.72, "HSE06-D3(BJ)": 10.73}}, {"state": "the adsorbed complex", "is": "a minimum off the path, the lowest that was found with the gas whole, which may lie at another site", "energy_eV": -0.7, "lengths_Å": {"F114–H115": 0.97, "H115–O98": 1.53, "F114–H108": 1.8}, "stiff_vibrations_per_cm": [2979], "bonded_neighbours_Å": {"O98": "H102 0.97, Si74 1.65", "H108": "O105 0.97", "F114": "H115 0.97", "H115": "F114 0.97"}, "bader_charges_e": {"O98": -1.53, "H108": 0.71, "F114": -0.81, "H115": 0.77, "sum over the atoms from the gas": -0.04}, "gap_eV": {"r²SCAN+rVV10": 6.57, "HSE06-D3(BJ)": 7.49}, "dipole_e_Å": -0.28}, {"state": "the path's start", "is": "a minimum", "energy_eV": -0.28, "lengths_Å": {"Si81–F114": 3.7, "O85–H115": 2.62, "F114–H115": 0.93, "Si81–O85": 1.6}}, {"state": "the saddle", "is": "a saddle", "energy_eV": 1.0, "lengths_Å": {"Si81–F114": 1.9, "O85–H115": 1.14, "F114–H115": 1.22, "Si81–O85": 1.77}, "angles_deg": {"H115–F114–Si81": 76, "O85–Si81–F114": 71, "F114–H115–O85": 130, "Si81–O85–H115": 83}, "imaginary_wavenumber_per_cm": 557, "stiff_vibrations_per_cm": [2010], "bonded_neighbours_Å": {"Si81": "O78 1.64, O85 1.77, F114 1.90, Cl111 2.06, Cl112 2.07", "O85": "H115 1.14, Si61 1.66, Si81 1.77", "F114": "H115 1.22, Si81 1.90", "H115": "O85 1.14, F114 1.22"}, "bader_charges_e": {"Si81": 3.11, "O85": -1.55, "F114": -0.79, "H115": 0.69, "sum over the atoms from the gas": -0.1}, "gap_eV": {"r²SCAN+rVV10": 6.45, "HSE06-D3(BJ)": 7.4}, "dipole_e_Å": -0.31}, {"state": "the path's end", "is": "a minimum", "energy_eV": -0.05, "lengths_Å": {"Si81–F114": 1.58, "O85–H115": 0.97, "F114–H115": 2.34, "Si81–O85": 2.7}, "stiff_vibrations_per_cm": [3768], "bonded_neighbours_Å": {"Si81": "F114 1.58, O78 1.60, Cl111 2.01, Cl112 2.08", "O85": "H115 0.97, Si61 1.64", "F114": "Si81 1.58", "H115": "O85 0.97"}, "bader_charges_e": {"Si81": 3.11, "O85": -1.46, "F114": -0.83, "H115": 0.67, "sum over the atoms from the gas": -0.16}, "gap_eV": {"r²SCAN+rVV10": 6.52, "HSE06-D3(BJ)": 7.58}, "dipole_e_Å": 0.02}]}, "structures": {"about": "Positions in Å of the reacting groups and the atoms that hold them, with the vacuum along +z. The minima and saddles are r²SCAN+rVV10's. The slab is periodic in its plane, so two bonded atoms may be printed a cell apart.", "the path's start": "Si61 7.34 14.16 11.85; O78 3.66 13.39 12.45; Si81 4.83 13.26 13.52; O85 6.28 13.52 12.88; Cl111 4.50 14.67 14.97; Cl112 4.75 11.46 14.46; F114 8.07 11.81 14.55; H115 7.67 11.49 13.78", "the saddle": "Si61 7.40 14.19 11.81; O78 3.89 13.45 12.41; Si81 4.83 13.11 13.71; O85 6.37 13.52 12.93; Cl111 4.23 14.60 15.00; Cl112 4.11 11.25 14.24; F114 6.24 12.71 14.91; H115 6.80 13.14 13.92", "the path's end": "Si61 7.54 14.02 11.80; O78 3.69 13.22 12.59; Si81 4.26 13.12 14.08; O85 6.60 13.08 12.74; Cl111 5.14 14.79 14.77; Cl112 2.73 12.84 15.46; F114 5.09 11.82 14.36; H115 7.05 12.37 13.22"}, "notes_on_the_results": {"doubts": ["The path's start lies 0.42 eV above the adsorbed complex. No path up to it was converged, so a higher saddle may lie there."]}, "run_times": ["search for the lowest product with the learned potential PET-MAD and D3(BJ), 2 runs (113 to 115 atoms): 420 to 481 s each on 16 vCPUs (AMD EPYC).", "relaxations with the learned potential PET-MAD and D3(BJ) (113 atoms): 624 s on 8 vCPUs (AMD EPYC).", "search for the step's paths with the learned potential PET-MAD and D3(BJ) (115 atoms): 3,724 s on 16 vCPUs (AMD EPYC).", "starts for a second search with the learned potential PET-MAD and D3(BJ) (115 atoms): 383 s on 8 vCPUs (AMD EPYC).", "searches for saddles and their ends with a learned potential, and not DFT (115 atoms): 63 s on one shared H100.", "first guesses at the step's saddles with the learned potential PET-MAD and D3(BJ) (115 atoms): 322 s on 16 vCPUs (Intel Xeon).", "relaxations with a learned potential, and not DFT (115 atoms): 53 s on one shared H100.", "checks of the proposed structures with the learned potential PET-MAD and D3(BJ) (115 atoms): 33 s on 8 vCPUs (AMD EPYC).", "search for adsorbed complexes with the learned potential PET-MAD and D3(BJ), 2 runs (115 atoms): 549 to 744 s each on 16 vCPUs (AMD EPYC, Intel Xeon).", "single points of a molecule or a capped cluster in HSE06-D3(BJ), ωB97M-V, r²SCAN+rVV10, in a triple-zeta basis, in PySCF, 5 runs (2 to 12 atoms): 10 to 66 s each on 8 vCPUs (AMD EPYC).", "CCSD(T) of a molecule or a capped cluster in a triple-zeta basis, with MP2 in a quadruple-zeta one, in PySCF, 2 runs (2 to 10 atoms): 10 to 79 s each on 8 vCPUs (AMD EPYC).", "CCSD(T) of a molecule or a capped cluster in a triple-zeta basis, with MP2 in a quadruple-zeta one, in PySCF, 3 runs (12 atoms): 180 to 211 s each on 16 vCPUs (AMD EPYC, Intel Xeon)."]}